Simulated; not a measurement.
{"formula": "As2TeSe2", "space_group": "C2/m", "property": "point defect", "of": {"defect": "Sn on As's site", "site": ["As", "4i", 0.1178, 0, 0.4333]}, "method": {"name": "HSE06 supercell at one k-point, with the atoms held where r²SCAN+rVV10 left them after a search in PBEsol, and corrected for its size, with r²SCAN+rVV10's changes of energy in a larger supercell of 100 atoms at four k-points", "program": "VASP 6.6.1, with our DFT code for the band gap and the permittivities, our DFT code for the step to the valence-band top, and pydefect 0.10.1 for the correction", "known_error": "Twenty donors' levels were 0.13 eV from measured ones on average, but the eight deeper than 0.1 eV were 0.3 off and the worst 1.2; those tests had no larger supercell. Any check of this hybrid's levels against measurement, here or in the notes, used r²SCAN's step from the supercell's highest filled level to the valence-band top. None was repeated with the hybrid's own step, which is used here. That step is calculated in our DFT code, and is taken to be the same in VASP. The hybrid's difference from r²SCAN was taken in the first supercell, in which the perfect crystal differs by 0.18 Å (root mean square) from the crystal's own cell. It is assumed to hold for the unmoved crystal too, which wasn't tested, so the levels' places in the gap are less sure."}, "notes": ["Only the nearest neighbours are listed, so longer bonds may be left out.", "The remaining notes are on the crystal's structure and ground state.", "Without spin–orbit coupling, a narrow gap in r²SCAN+rVV10 of a compound of Sb, Te, Hg or Tl can be too wide as well as too narrow."], "caution": "Some of these results are doubtful; see the notes after them.", "structure": {"cell": {"a": 14.327, "b": 3.842, "c": 9.507, "beta": 94.86}, "sites": [["As", "4i", 0.1178, 0, 0.4333], ["As", "4i", 0.2952, 0, 0.8632], ["Te", "4i", 0.4738, 0, 0.7213], ["Se", "4i", 0.1373, 0, 0.9653], ["Se", "4i", 0.2662, 0, 0.3298]], "relaxed_in": "r²SCAN+rVV10", "starting_structure": "a calculated one, made by putting other elements into a structure from the Materials Project or the Crystallography Open Database and relaxing it with the learned potential PET-OMat"}, "values": {"host_band_gap_eV": 1.0, "stable_charges": [1, -1], "further_charges_may_be_stable": true, "transition_levels": [{"charges": "+1/-1", "above_valence_band_eV": 0.31, "below_conduction_band_eV": 0.68}]}, "ground_state": {"method": "r²SCAN+rVV10", "program": "our DFT code", "energy_above_hull_meV_per_atom": 2, "magnetic_order": "none"}, "notes_on_the_results": {"notes": ["Charges from +1 to −1 were calculated, in a supercell of 50 atoms whose images lie 9.5 Å apart. There, at one mean-value k-point, away from Γ, VASP relaxed ten defect structures with PBEsol, and then, with r²SCAN+rVV10, the best at each charge that the defect held. A relaxation stops, often at its first step in the second functional, once it is predicted to gain under 4 meV more in the first or 8 meV in the second, and that gain is counted. One that runs out of steps may have up to 50 meV left. The size correction (after Kumagai and Oba) uses a static permittivity of 16 to 173 by axis. Of two sites it is on the one that is lowest at a charge of −1, by 0.05 eV in PBEsol. Its other charges were started only there, and on another site its levels may differ.", "VASP then ran HSE06 on three of the defect's structures and on the perfect cell, with the atoms held. Those are the states that were stable in r²SCAN or might become so, and the hybrid hasn't tested any other charge. The valence-band top is the perfect cell's highest level, moved by HSE06's own step from its k-point to the true top, and the gap of 1.0 eV is HSE06's by our DFT code. These values leave out spin–orbit coupling, which narrows the ground state's gap by 0.06 eV. The step from the perfect cell's highest filled level to the valence-band top is 0.20 eV, by two HSE06 runs in our DFT code on r²SCAN+rVV10's structures: the perfect supercell at its one k-point, and the crystal's own cell on a k-mesh. Having only one k-point shifts that level, usually downwards through the exact exchange, and counting the step from it cancels that error.", "With r²SCAN+rVV10, VASP also relaxed the states that the first supercell counted, and that come within 1 eV of being stable, in a larger supercell, of 100 atoms whose images lie 14.3 Å apart, and corrected them likewise. That changed their energies by −0.06 eV at +1, −0.06 eV at 0 and 0.00 eV at −1. Those relaxations had one k-point, and the energies are from a last single point on a shifted 2×2×2 mesh, which is four k-points. In the first supercell the perfect crystal's atoms relaxed by 0.18 Å (root mean square) from the structure that gives its band edges, and in the larger by only 0.01 Å. So the first move is taken to be an artefact of that cell's one k-point, and those changes include undoing it. The search for the defect's site and structures, and for the charges that it holds, was made in the first cell, so a lower site or state may have been missed, and the bond lengths that are given here are rough. HSE06 wasn't run in that cell, and its energies at those charges are given the same changes. A still larger cell might move a level by up to as much again, either way.", "The structure changes from the first supercell to the larger, by about 0.3 Å at a charge of +1. That is partly because the crystal's own move is undone, but the change of energy may include a change of form, which the hybrid may not share, and the levels beside such a charge are less sure.", "As the Fermi level rises through the gap, the defect's charge goes from +1 to −1. (+1/−1) lies 0.31 eV above the valence-band top and 0.68 eV below the conduction-band bottom. It takes more than one electron at once, but there the charge 0 lies 0.05 eV higher, so near that a negative U isn't shown.", "At a charge of −1, it has 3 Se at 2.70 to 3.28 Å, 2 Te at 2.95 Å and 1 As at 3.11 Å, where As had 3 Se at 2.42 to 3.30 Å and 2 Te at 2.69 Å, and lies 0.4 Å off the site. At a charge of +1, it has 3 Se at 2.56 to 2.80 Å and 2 Te at 2.91 Å, where As had 1 Se at 2.42 Å and 2 Te at 2.69 Å, and lies 0.8 Å off the site."]}, "run_times": {"this_property": ["Our DFT code, r²SCAN single point, 2 runs (10 atoms): 8 s (40 k-points) and 13 s (144 k-points) on 4 vCPUs (AMD EPYC).", "Our DFT code, r²SCAN single point with band energies (10 atoms, 108 k-points, bands at 158 k-points): 12 s on 16 vCPUs (AMD EPYC).", "Our DFT code, r²SCAN single point with band energies, 4 runs (10 atoms): from 11 s (108 k-points, bands at 11 k-points) to 17 s (80 k-points, bands at 4 k-points) on 4 vCPUs (AMD EPYC), summing to 56 s.", "Our DFT code, HSE06 single point with band energies (10 atoms, 60 k-points, bands at 8 k-points): 3.5 min on 16 vCPUs (AMD EPYC).", "Our DFT code, r²SCAN DFPT Γ-point phonons, permittivity and Born charges with their ground state (10 atoms, 108 k-points, further k-points of its own for the field's response): 2.0 min on 16 vCPUs (AMD EPYC).", "Our DFT code, r²SCAN DFPT Γ-point phonons with their ground state (10 atoms, 432 k-points): 2.4 min on 16 vCPUs (AMD EPYC).", "pydefect, finite-size charge corrections, 13 runs: 2 to 4 s each on 4 vCPUs, summing to 37 s.", "Our DFT code, HSE06 single point of the perfect supercell for the step to the valence-band top (50 atoms, 1 k-point): 9 s on 16 vCPUs (Intel Xeon).", "Our DFT code, HSE06 single point with band edges for the step to the valence-band top (10 atoms, 84 k-points): 10 s on 16 vCPUs (Intel Xeon).", "Its runs, timed or not, include those on the perfect crystal, and the semilocal search for the defect's structures."]}}